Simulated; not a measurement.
{"formula": "Ca(H2PO4)2·H2O", "space_group": "P-1", "property": "electric field gradients and quadrupole couplings", "method": {"name": "r²SCAN+rVV10", "program": "dft", "known_error": "In our tests on 74 crystals, 83 quadrupole couplings of various elements lay typically 10% from the measured ones, and within 25% four times in five, though small ones can be far off."}, "notes": ["The gradients are for atoms at rest. Vzz is the tensor's principal value of largest size. A coupling is the size of eQVzz/h, for the isotope's tabulated quadrupole moment Q (Stone, IAEA, INDC(NDS)-0833, 2021). A site's number counts its element's sites in the structure's order.", "Our tests had no ²H. Where water or a CH₃, NH₃ or NH₄ group turns, a measured coupling is an average, and can be far smaller.", "The remaining notes are on the crystal's structure and ground state.", "The gap in r²SCAN+rVV10 is typically 20 to 30% too narrow, by our tests."], "caution": "Some of these results are doubtful; see the notes after them.", "values": {"sites": {"Ca": {"Vzz_1e21_V_per_m2": 1.99, "asymmetry": 0.57, "isotope": "43Ca", "quadrupole_coupling_size_MHz": 1.96, "highest_NQR_line_MHz": 0.405}, "H1": {"Vzz_1e21_V_per_m2": 2.82, "asymmetry": 0.13, "isotope": "2H", "quadrupole_coupling_size_MHz": 0.195, "highest_NQR_line_MHz": 0.152}, "H2": {"Vzz_1e21_V_per_m2": 3.3, "asymmetry": 0.12, "isotope": "2H", "quadrupole_coupling_size_MHz": 0.228, "highest_NQR_line_MHz": 0.178}, "H3": {"Vzz_1e21_V_per_m2": 3.65, "asymmetry": 0.11, "isotope": "2H", "quadrupole_coupling_size_MHz": 0.252, "highest_NQR_line_MHz": 0.196}, "H4": {"Vzz_1e21_V_per_m2": 2.61, "asymmetry": 0.12, "isotope": "2H", "quadrupole_coupling_size_MHz": 0.18, "highest_NQR_line_MHz": 0.14}, "H5": {"Vzz_1e21_V_per_m2": 2.86, "asymmetry": 0.14, "isotope": "2H", "quadrupole_coupling_size_MHz": 0.198, "highest_NQR_line_MHz": 0.156}, "H6": {"Vzz_1e21_V_per_m2": 2.37, "asymmetry": 0.11, "isotope": "2H", "quadrupole_coupling_size_MHz": 0.164, "highest_NQR_line_MHz": 0.127}, "P1": {"Vzz_1e21_V_per_m2": -3.48, "asymmetry": 0.43}, "P2": {"Vzz_1e21_V_per_m2": -4.68, "asymmetry": 0.45}, "O1": {"Vzz_1e21_V_per_m2": -12.1, "asymmetry": 0.84, "Vzz_axis": "at 88° to the line to its nearest atom, an H", "isotope": "17O", "quadrupole_coupling_size_MHz": 7.49, "highest_NQR_line_MHz": 2.03}, "O2": {"Vzz_1e21_V_per_m2": 12.2, "asymmetry": 0.7, "Vzz_axis": "at 32° to the line to its nearest atom, an H", "isotope": "17O", "quadrupole_coupling_size_MHz": 7.58, "highest_NQR_line_MHz": 2.11}, "O3": {"Vzz_1e21_V_per_m2": 8.17, "asymmetry": 0.04, "Vzz_axis": "towards a neighbouring P", "isotope": "17O", "quadrupole_coupling_size_MHz": 5.05, "highest_NQR_line_MHz": 1.52}, "O4": {"Vzz_1e21_V_per_m2": 8.21, "asymmetry": 0.29, "Vzz_axis": "towards a neighbouring P", "isotope": "17O", "quadrupole_coupling_size_MHz": 5.08, "highest_NQR_line_MHz": 1.5}, "O5": {"Vzz_1e21_V_per_m2": 7.9, "asymmetry": 0.1, "Vzz_axis": "towards a neighbouring P", "isotope": "17O", "quadrupole_coupling_size_MHz": 4.89, "highest_NQR_line_MHz": 1.46}, "O6": {"Vzz_1e21_V_per_m2": 7.79, "asymmetry": 0.08, "Vzz_axis": "towards a neighbouring P", "isotope": "17O", "quadrupole_coupling_size_MHz": 4.82, "highest_NQR_line_MHz": 1.45}, "O7": {"Vzz_1e21_V_per_m2": 11.1, "asymmetry": 0.85, "Vzz_axis": "at 33° to the line to its nearest atom, an H", "isotope": "17O", "quadrupole_coupling_size_MHz": 6.85, "highest_NQR_line_MHz": 1.86}, "O8": {"Vzz_1e21_V_per_m2": 11.9, "asymmetry": 0.89, "Vzz_axis": "at 32° to the line to its nearest atom, an H", "isotope": "17O", "quadrupole_coupling_size_MHz": 7.38, "highest_NQR_line_MHz": 1.99}, "O9": {"Vzz_1e21_V_per_m2": 11.3, "asymmetry": 0.78, "Vzz_axis": "at 32° to the line to its nearest atom, an H", "isotope": "17O", "quadrupole_coupling_size_MHz": 7.01, "highest_NQR_line_MHz": 1.92}}}, "structure": {"cell": {"a": 5.582, "b": 6.139, "c": 11.851, "alpha": 93.12, "beta": 96.38, "gamma": 114.05}, "sites": [["Ca", "2i", 0.0388, 0.2746, 0.1035], ["H", "2i", 0.0462, 0.2147, 0.4922], ["H", "2i", 0.0494, 0.639, 0.3079], ["H", "2i", 0.1611, 0.618, 0.6948], ["H", "2i", 0.3105, 0.4338, 0.7927], ["H", "2i", 0.3416, 0.7928, 0.522], ["H", "2i", 0.4363, 0.0452, 0.1954], ["P", "2i", 0.2708, 0.1136, 0.3738], ["P", "2i", 0.4692, 0.2226, 0.902], ["O", "2i", 0.0698, 0.5015, 0.7458], ["O", "2i", 0.1504, 0.2763, 0.4288], ["O", "2i", 0.1735, 0.8716, 0.4216], ["O", "2i", 0.2143, 0.0984, 0.2456], ["O", "2i", 0.2384, 0.1593, 0.9671], ["O", "2i", 0.253, 0.6718, 0.0348], ["O", "2i", 0.4061, 0.9779, 0.8281], ["O", "2i", 0.4178, 0.7538, 0.594], ["O", "2i", 0.4787, 0.4153, 0.817]], "relaxed_in": "r²SCAN+rVV10", "starting_structure": "a measured one from the Crystallography Open Database"}, "ground_state": {"method": "r²SCAN+rVV10", "program": "dft", "energy_above_hull_meV_per_atom": 0, "magnetic_order": "none"}, "notes_on_the_results": {"notes": ["By Löwdin's projections, O1's p orbital along the axis of Vzz holds 1.87 electrons, and the two across it 1.57 each on average; O2's p orbital along the axis of Vzz holds 1.46 electrons, and the two across it 1.81 each on average; O8's p orbital along the axis of Vzz holds 1.47 electrons, and the two across it 1.80 each on average. These counts move charge from anions to cations, so they compare only between sites with like neighbours, and to about 0.03 electron. In our tests such counts followed large changes of a gradient, but not always those of about 10%.", "Where the asymmetry is near 1, Vzz's sign and axis say little."]}, "run_times": {"this_property": ["r²SCAN+rVV10 single point with electric field gradients (36 atoms, 120 k-points): 18 s on 16 vCPUs (AMD EPYC).", "r²SCAN+rVV10 single point (36 atoms, 120 k-points): 29 s on 16 vCPUs (AMD EPYC).", "Together these used 13 vCPU-minutes."]}}